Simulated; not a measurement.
{"material": "amorphous SiO₂/largely crystalline HfO₂ with an oxide layer of 50% Be and 50% Tm", "family": "dipole layers between amorphous silica and largely crystalline hafnia", "design": {"dopant": "Be", "codopant": "Tm", "share": 50}, "added_cations_1e14_per_cm2": {"Be": 3.63, "Tm": 3.63}, "method": "Learned potentials made this structure. NEP89 quenched the two films, and PET-MAD relaxed them, and then, with every mass set to 25 u, melted the middle of the stack at 5000 K, held it at 3200 K for 4.5 ps, cooled it to 1400 K in 9 ps and then to 100 K, and relaxed it. r²SCAN in our DFT code at 500 eV (PAW, Γ point, dipole correction) then relaxed it for up to 12 steps, towards 0.12 eV/Å. Atoms tagged 0 stayed where the potentials put them, and those tagged 2 moved as one body. The undoped stacks' and crystalline oxides' values were calculated beforehand in our DFT code, with the same PAW files. A threshold shift is the vacuum step of a blank, which is the same stack with a layer of HfO₂, less this stack's. The learned potential is poor for open 4f shells, so it melted Lu in place of Tm, and only the DFT relaxation tells the two apart. There Tm is trivalent, with its 4f electrons held in the core, so their levels are left out of the gap.", "check_against_measurements": "This method missed its check: for six elements, differences between mean shifts were 0.32 V off, where 0.25 was allowed and predicting no change gives 0.44. That supports a large change's direction, and not its size. The other quantities are unchecked. No measured shift was compared for Be. No measured shift was compared for Tm.", "limits": "There is no silicon channel, gate metal or fixed charge, and the layer was put at the interface by hand. The potentials have no explicit long-range electrostatics. PET-MAD's energies favour large dipoles more than r²SCAN's do, so it probably exaggerates differences between layers. The slab's free faces can set its gap. The melt's height is fixed by an assumed volume for each oxide, which the added thickness mostly repeats.", "note": "This is one small glass. Its step scatters from glass to glass by 0.6 to 1.2 V, depending on the layer, so only the mean of many is a prediction. A state's shares are as our DFT code divides it among the atoms, and another division would give other shares.", "caution": "Some of these results are doubtful; see the notes after them.", "zero_of_the_shifts": "The blank only adds HfO₂ to HfO₂, which should shift nothing, yet its vacuum step lies 0.26 ± 0.05 V from that of the stack with no layer, for an unknown cause. So the zero of these shifts is unsure by about that much, and those from the blank were mostly more negative than the measured ones. This layer's mean shift is negative from the blank and positive from the stack with no layer, so the calculation doesn't show which way it moves a threshold.", "threshold_shift_of_all_cells_V": {"mean": -0.06, "standard_error": 0.083, "cells": 127, "mean_from_the_stack_with_no_layer": 0.203}, "r2SCAN": {"vacuum_step_hafnia_less_silica_eV": 0.704, "slab_gap_eV": 3.159, "highest_filled_state_shares": {"O": 0.95, "Si": 0.0, "Hf": 0.04, "Be": 0.0, "Tm": 0.0}, "lowest_empty_state_shares": {"O": 0.6, "Si": 0.39, "Hf": 0.0, "Be": 0.0, "Tm": 0.0}, "threshold_shift_V": -1.501, "largest_force_left_eV_per_angstrom": 0.134, "dopants": {"Be": {"effective_coordination_number": 3.44, "oxygen_bond_angstrom": 1.594, "share_of_its_oxygens_on_Si": 0.46, "share_of_its_oxygens_on_Hf": 0.54}, "Tm": {"effective_coordination_number": 4.65, "oxygen_bond_angstrom": 2.198, "share_of_its_oxygens_on_Si": 0.41, "share_of_its_oxygens_on_Hf": 0.59}}, "Si_O_Si_bridges": 42, "oxygens_on_one_Si": 11, "O_O_bonds": 0}, "structure_from_the_learned_potentials": {"cell_angstrom": [10.5, 10.5, 28.0], "elements": "O Si O O Si O O O Si O O O Si Si O O Si O O Si Si Si O O O O O O O Si Si O O Si O Si Si O Si O O O O O O O Si O O Si O Si O Si O Si O O O Si O O O Si O O Si Si O O O O O O Hf O O Hf O Hf O Hf O O Hf O O O O O O Hf O O Hf Hf O O Hf O Hf O O O O O O Hf Hf Hf O Hf O Hf Hf O Hf O O O O Hf O O O Hf Hf O O Hf O O O Hf O O Hf O O O Hf O O O Be Tm O O O O O Tm Be Tm O Be O O Be O O Tm", "tags": "111010011110011110000000011011011100110100001000111110100110100100001011222122221211212122112121111122112111112221121122112212211222121112221221111111111111111111", "positions_angstrom": [[2.202, 3.233, 14.11], [2.923, 4.713, 14.206], [6.042, 6.264, 9.117], [5.727, 4.44, 7.339], [2.629, 8.153, 10.917], [9.86, 3.636, 5.939], [4.069, 10.345, 7.678], [8.479, 8.35, 10.82], [2.066, 0.814, 10.886], [6.776, 3.795, 9.638], [6.489, 7.446, 12.365], [3.89, 1.062, 5.335], [5.192, 7.603, 6.123], [6.148, 0.952, 11.213], [0.841, 4.871, 10.068], [3.264, 5.655, 9.05], [1.671, 5.995, 9.247], [2.062, 2.992, 5.688], [9.553, 6.292, 6.097], [6.739, 4.906, 8.496], [4.602, 10.347, 6.132], [10.162, 10.208, 6.565], [0.714, 2.523, 7.875], [4.682, 3.587, 5.251], [3.867, 2.398, 7.594], [3.932, 5.095, 13.041], [0.271, 3.606, 12.434], [0.279, 1.008, 5.768], [8.933, 2.295, 9.237], [8.461, 8.604, 9.304], [3.622, 2.554, 5.974], [1.515, 7.404, 10.02], [5.334, 1.117, 12.621], [7.359, 8.743, 12.101], [6.201, 0.14, 6.3], [4.479, 6.776, 8.967], [1.083, 6.897, 13.223], [0.578, 1.234, 10.291], [4.22, 1.172, 8.619], [3.025, 1.322, 9.691], [7.399, 4.626, 5.363], [4.439, 8.884, 5.425], [8.222, 4.952, 7.81], [5.248, 6.187, 5.328], [5.506, 1.185, 9.682], [1.017, 6.368, 7.804], [5.783, 4.693, 5.746], [9.318, 7.638, 8.432], [1.622, 5.731, 14.212], [10.415, 4.762, 11.436], [5.164, 9.625, 14.565], [5.314, 0.686, 14.252], [2.352, 1.303, 12.37], [8.778, 4.847, 6.263], [8.23, 9.361, 13.272], [7.301, 9.563, 6.802], [8.658, 9.953, 6.024], [0.012, 6.229, 12.181], [2.269, 9.699, 10.883], [10.303, 7.266, 7.188], [7.403, 2.039, 11.384], [10.142, 0.188, 8.119], [4.367, 7.405, 7.493], [8.059, 3.112, 10.341], [7.586, 9.566, 8.405], [0.325, 8.695, 6.534], [10.347, 1.604, 8.886], [0.586, 2.57, 6.26], [8.882, 4.362, 10.966], [6.732, 8.081, 6.4], [6.609, 9.912, 11.21], [4.082, 7.808, 10.194], [8.806, 9.521, 20.735], [5.306, 6.798, 20.934], [1.807, 8.273, 22.32], [7.121, 0.215, 19.071], [3.548, 1.877, 22.744], [0.053, 0.436, 21.214], [5.299, 4.269, 20.737], [0.053, 5.685, 21.221], [8.815, 5.55, 17.128], [5.308, 8.272, 22.324], [3.629, 5.428, 18.997], [0.121, 0.146, 18.93], [7.054, 0.434, 21.221], [0.09, 8.112, 18.922], [7.052, 1.874, 22.749], [7.04, 5.451, 19.086], [0.056, 9.568, 22.687], [1.804, 6.798, 20.932], [3.879, 1.357, 14.769], [8.69, 4.095, 18.581], [1.803, 1.549, 20.928], [1.696, 7.891, 16.872], [8.8, 3.021, 22.325], [1.856, 9.337, 18.582], [3.552, 0.22, 19.103], [7.169, 8.242, 18.681], [6.962, 1.453, 17.387], [6.659, 1.371, 14.956], [1.8, 3.02, 22.321], [7.059, 9.568, 22.697], [3.745, 4.787, 15.615], [7.006, 2.886, 18.847], [3.556, 7.128, 22.744], [5.321, 0.272, 17.21], [3.54, 2.898, 18.751], [5.287, 4.131, 18.657], [10.37, 1.685, 16.582], [3.527, 6.64, 17.173], [0.052, 1.874, 22.745], [3.554, 5.685, 21.219], [8.805, 6.799, 20.933], [3.61, 1.502, 17.244], [1.711, 3.894, 18.556], [8.803, 1.551, 20.932], [0.065, 6.67, 17.553], [8.66, 0.246, 16.923], [3.558, 9.571, 22.695], [0.057, 7.126, 22.748], [10.361, 2.928, 18.403], [8.913, 9.426, 18.574], [5.311, 9.519, 20.739], [5.304, 1.547, 20.935], [3.47, 8.105, 18.776], [8.807, 8.272, 22.322], [7.053, 5.684, 21.222], [10.485, 5.364, 19.132], [3.884, 7.498, 15.203], [3.553, 0.435, 21.218], [7.044, 4.317, 22.698], [1.81, 9.52, 20.734], [0.4, 0.037, 15.472], [5.3, 3.022, 22.323], [8.387, 2.832, 16.699], [9.067, 8.067, 16.862], [5.25, 9.33, 18.656], [8.794, 4.271, 20.74], [7.058, 7.124, 22.749], [1.8, 4.269, 20.738], [7.116, 6.852, 17.213], [0.046, 4.316, 22.694], [3.549, 4.32, 22.695], [5.308, 2.898, 16.873], [5.316, 8.354, 15.517], [2.265, 9.127, 15.168], [10.095, 2.687, 14.826], [2.377, 7.611, 12.444], [1.696, 5.407, 17.242], [6.701, 7.443, 15.32], [0.492, 8.07, 14.182], [5.509, 6.299, 13.817], [2.906, 1.923, 13.643], [9.28, 9.234, 15.045], [5.236, 8.03, 17.132], [5.266, 4.292, 15.898], [2.583, 10.274, 16.892], [1.779, 2.4, 16.958], [0.655, 3.159, 13.801], [5.488, 5.474, 17.094], [6.393, 4.5, 14.743], [7.89, 3.064, 14.664]]}, "structure_after_r2SCAN": {"cell_angstrom": [10.5, 10.5, 28.0], "elements": "O Si O O Si O O O Si O O O Si Si O O Si O O Si Si Si O O O O O O O Si Si O O Si O Si Si O Si O O O O O O O Si O O Si O Si O Si O Si O O O Si O O O Si O O Si Si O O O O O O Hf O O Hf O Hf O Hf O O Hf O O O O O O Hf O O Hf Hf O O Hf O Hf O O O O O O Hf Hf Hf O Hf O Hf Hf O Hf O O O O Hf O O O Hf Hf O O Hf O O O Hf O O Hf O O O Hf O O O Be Tm O O O O O Tm Be Tm O Be O O Be O O Tm", "tags": "111010011110011110000000011011011100110100001000111110100110100100001011222122221211212122112121111122112111112221121122112212211222121112221221111111111111111111", "positions_angstrom": [[2.512, 3.272, 13.254], [3.273, 4.739, 13.488], [6.036, 6.255, 9.106], [5.727, 4.44, 7.339], [2.606, 8.176, 10.787], [9.86, 3.636, 5.939], [4.069, 10.345, 7.678], [8.866, 8.734, 10.776], [2.062, 0.722, 10.81], [6.736, 3.76, 9.594], [6.839, 7.526, 11.994], [3.89, 1.062, 5.335], [5.192, 7.603, 6.123], [6.25, 1.013, 11.003], [0.89, 4.758, 9.996], [3.298, 5.621, 8.991], [1.71, 5.91, 9.202], [2.062, 2.992, 5.688], [9.553, 6.292, 6.097], [6.739, 4.906, 8.496], [4.602, 10.347, 6.132], [10.162, 10.208, 6.565], [0.714, 2.523, 7.875], [4.682, 3.587, 5.251], [3.867, 2.398, 7.594], [4.149, 5.346, 12.301], [-0.023, 3.636, 12.349], [0.279, 1.008, 5.768], [8.933, 2.314, 9.133], [8.634, 8.766, 9.262], [3.622, 2.554, 5.974], [1.532, 7.265, 10.032], [5.339, 1.24, 12.31], [7.55, 8.931, 11.908], [6.201, 0.14, 6.3], [4.479, 6.776, 8.967], [1.148, 6.88, 13.05], [0.595, 1.287, 10.283], [4.22, 1.172, 8.619], [3.104, 1.368, 9.76], [7.399, 4.626, 5.363], [4.439, 8.884, 5.425], [8.222, 4.952, 7.81], [5.248, 6.187, 5.328], [5.602, 1.249, 9.498], [1.017, 6.368, 7.804], [5.783, 4.693, 5.746], [9.318, 7.638, 8.432], [1.9, 5.639, 13.733], [10.367, 4.809, 11.29], [5.388, 9.741, 14.125], [5.572, 0.816, 13.934], [2.394, 0.882, 12.364], [8.778, 4.847, 6.263], [8.286, 9.722, 13.051], [7.301, 9.563, 6.802], [8.658, 9.953, 6.024], [0.033, 6.262, 12.013], [2.132, 9.653, 10.441], [10.303, 7.266, 7.188], [7.535, 2.056, 11.286], [10.142, 0.188, 8.119], [4.367, 7.405, 7.493], [8.081, 3.16, 10.231], [7.586, 9.566, 8.405], [0.325, 8.695, 6.534], [10.347, 1.604, 8.886], [0.586, 2.57, 6.26], [8.856, 4.495, 10.722], [6.732, 8.081, 6.4], [6.69, 9.974, 10.967], [4.078, 7.841, 10.141], [9.173, 9.737, 20.155], [5.674, 7.014, 20.354], [2.174, 8.488, 21.74], [7.47, 0.394, 18.525], [3.916, 2.093, 22.164], [0.42, 0.652, 20.634], [5.667, 4.485, 20.158], [0.42, 5.901, 20.641], [9.19, 5.652, 16.513], [5.676, 8.488, 21.745], [4.025, 5.642, 18.45], [0.474, 0.353, 18.237], [7.422, 0.65, 20.641], [0.457, 8.288, 18.335], [7.42, 2.09, 22.169], [7.397, 5.649, 18.472], [0.424, 9.784, 22.107], [2.172, 7.014, 20.352], [4.157, 1.516, 14.466], [9.058, 4.25, 17.999], [2.17, 1.764, 20.348], [2.102, 8.022, 16.382], [9.168, 3.237, 21.745], [2.21, 9.492, 18.019], [3.903, 0.415, 18.539], [7.474, 8.401, 18.184], [7.302, 1.622, 16.866], [6.968, 1.504, 14.472], [2.168, 3.236, 21.741], [7.427, 9.784, 22.117], [4.217, 4.64, 14.775], [7.365, 3.076, 18.315], [3.923, 7.344, 22.164], [5.686, 0.41, 16.654], [3.914, 3.112, 18.21], [5.647, 4.301, 18.082], [10.748, 1.66, 16.303], [3.889, 6.855, 16.725], [0.42, 2.089, 22.165], [3.922, 5.901, 20.639], [9.173, 7.014, 20.353], [3.963, 1.642, 16.746], [2.074, 4.055, 18.007], [9.17, 1.767, 20.352], [0.434, 6.812, 16.954], [8.931, 0.301, 16.395], [3.926, 9.786, 22.116], [0.425, 7.342, 22.168], [10.727, 3.09, 17.95], [9.222, 9.528, 18.062], [5.679, 9.735, 20.159], [5.672, 1.763, 20.355], [3.842, 8.296, 18.271], [9.175, 8.488, 21.742], [7.421, 5.9, 20.642], [10.855, 5.563, 18.534], [4.269, 7.496, 14.696], [3.921, 0.65, 20.638], [7.411, 4.532, 22.119], [2.178, 9.735, 20.154], [0.72, -0.028, 15.106], [5.668, 3.238, 21.744], [8.797, 2.908, 16.208], [9.308, 8.14, 16.458], [5.617, 9.502, 18.104], [9.162, 4.487, 20.161], [7.425, 7.34, 22.17], [2.168, 4.485, 20.158], [7.459, 6.976, 16.705], [0.413, 4.532, 22.115], [3.917, 4.535, 22.116], [5.683, 3.006, 16.359], [5.628, 8.426, 14.998], [2.502, 9.252, 14.638], [10.591, 2.555, 14.507], [2.324, 7.883, 12.368], [2.104, 5.528, 16.657], [7.05, 7.571, 14.795], [0.523, 7.876, 14.134], [5.816, 6.284, 13.417], [3.154, 1.864, 13.302], [9.456, 9.354, 14.714], [5.596, 8.161, 16.618], [5.668, 4.289, 15.306], [2.979, 10.383, 16.337], [2.13, 2.496, 16.503], [0.94, 3.147, 13.423], [5.788, 5.575, 16.451], [6.854, 4.5, 14.194], [8.412, 3.092, 14.096]]}, "notes_on_the_results": {"known_limit": "Where our DFT code holds a lanthanide's 4f shell in the core, it uses pslibrary's PAW files with an added f projector. That projector was set by agreement with VASP, so a repeat in VASP isn't wholly independent. "}, "run_times": ["melt and quench of 2 cells with the learned potential PET-MAD, 64 runs (162 atoms): 2,083 to 5,245 s each on 4 vCPUs (AMD EPYC, Intel Xeon).", "r²SCAN relaxation in our DFT code, 128 runs (162 atoms): 116 to 1,040 s each on 16 vCPUs (AMD EPYC, Intel Xeon).", "HSE06 single point in our DFT code, 4 runs (162 atoms): 441 to 1,067 s each on 16 vCPUs (AMD EPYC, Intel Xeon)."]}